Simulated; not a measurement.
{"material": "amorphous Ti₀.₆Al₀.₄O₁.₈ on GaN", "family": "amorphous insulators on GaN and silicon carbide", "design": {"channel": "GaN", "host": "Ti", "guest": "Al", "share": 0.4, "nitrogen": 0}, "what": "one periodic stack of amorphous Ti₀.₆Al₀.₄O₁.₈ and GaN(0001), with two interfaces", "formula": "Al16Ga120Ti24H18N120O81", "method": "Quenched from the melt with the learned potential PET-MAD, and partly relaxed in r²SCAN with the channel's inner planes held. The barriers use this stack's line-up, HSE06 edges for the channel, and dielectric-dependent PBE0 edges for the vibrating glass. The channel is two mirrored halves, whose backs are capped with hydrogen and face each other across a gap.", "check_against_measurements": {"summary": "Barriers for holes were compared with 18 photoemission values from three groups, mostly of simple oxides on GaN. A change of insulator within one group's values was 0.63 eV off, against 1.03 eV for predicting no change, but among the metal oxides alone it was hardly better than predicting no change. Barriers for electrons failed the same check (1.6 eV off, no better than no change), and oxynitrides, the interface's own dipole and the other properties are unchecked.", "properties": {"barrier for holes": {"bar": "missed, with an error in a change of 0.63 eV, where 0.5 was allowed and predicting no change gives 1.03", "least_change_taken_as_resolved": "0.65 eV"}}, "failed": {"barrier for electrons": "an error in a change of 1.63 eV, against a bar of 0.50 and 1.60 for predicting no change"}}, "known_limit": "Against 12 measured cases on GaN and SiC, ten of this method's conduction edges were within about 0.8 eV, as often high as low. MgO's was about 3 eV too low, and that of an oxide of Al and Ti 1.5 eV too high. So a change in the barrier for electrons between insulators was no better than predicting none.", "caveats": ["By our own rule, a cell is partly crystallised if its cations' strongest Bragg peak is over half a perfect crystal's. Glassy ones have 0.15 to 0.4 of it, and some lie between.", "The hybrid's gaps of these glasses can miss those of real films by about 2 eV either way. Silica's is 9.9 eV against a measured 8.9 (Afanas'ev and Stesmans, 2000), and MgO's barriers on GaN are 2.3 eV for holes and 0.1 for electrons, against a measured 1.2 and 2.8 (Supardan and colleagues, 2019)."], "why_null": "On GaN, this method put the conduction edge about 3 eV too low for MgO, and 1.5 eV too high for an oxide of Al and Ti, so it gives no barrier for electrons for insulators like those.", "against_photoemission": "This very pair wasn't compared. In the check's Al₀.₆₄Ti₀.₃₆O₁.₆₈ on GaN, the insulator's conduction edge over the channel's valence edge is 1.55 eV above one group's measured value, and the barrier for holes is 0.66 eV above one group's measured value. This design may miss by another amount.", "quench_ps": 13.8, "partly_crystallised": false, "strongest_bragg_peak_of_the_cations": 0.347, "barriers_ev": {"electrons": null, "holes": 1.26}, "r2scan_gap_at_one_k_point_ev": 2.399, "largest_force_left_ev_angstrom": 0.096, "structure_from_learned_potential": {"lattice_angstrom": [[9.567, 5.524, 0.0], [-9.567, 5.524, 0.0], [0.0, 0.0, 45.672]], "sites_fractional": [["Ga", 0.0023, 0.503, 0.6134], ["Ga", 0.1702, 0.8346, 0.6133], ["Ga", 0.9966, 0.9969, 0.6177], ["Ga", 0.1705, 0.3393, 0.6143], ["Ga", 0.3327, 0.6713, 0.614], ["Ga", 0.3341, 0.1669, 0.6135], ["Ga", 0.4996, 0.504, 0.6122], ["Ga", 0.669, 0.8409, 0.6151], ["Ga", 0.5094, 0.012, 0.6145], ["Ga", 0.668, 0.3394, 0.6143], ["Ga", 0.8331, 0.6687, 0.6143], ["Ga", 0.8425, 0.1742, 0.6113], ["N", 0.1679, 0.669, 0.599], ["N", 0.3387, 0.0021, 0.5997], ["N", 0.1638, 0.1661, 0.6022], ["N", 0.3346, 0.5053, 0.5994], ["N", 0.501, 0.8394, 0.6012], ["N", 0.4986, 0.3353, 0.5998], ["N", 0.6675, 0.6732, 0.6002], ["N", 0.8373, 0.0021, 0.5999], ["N", 0.6739, 0.1765, 0.5993], ["N", 0.8349, 0.5038, 0.6002], ["N", 0.0017, 0.8354, 0.6012], ["N", 0.0073, 0.34, 0.5986], ["Ga", 0.1669, 0.6668, 0.557], ["Ga", 0.3343, 0.9999, 0.5573], ["Ga", 0.1653, 0.1659, 0.5585], ["Ga", 0.333, 0.5005, 0.5571], ["Ga", 0.5002, 0.8342, 0.558], ["Ga", 0.4998, 0.3332, 0.5573], ["Ga", 0.667, 0.6681, 0.5576], ["Ga", 0.8343, 0.9995, 0.5576], ["Ga", 0.6673, 0.168, 0.5571], ["Ga", 0.8336, 0.5004, 0.5576], ["Ga", 0.0001, 0.8339, 0.5581], ["Ga", 0.0014, 0.3346, 0.5568], ["N", 0.0, 0.5, 0.5434], ["N", 0.1667, 0.8333, 0.5434], ["N", 0.0, 0.0, 0.5434], ["N", 0.1667, 0.3333, 0.5434], ["N", 0.3333, 0.6667, 0.5434], ["N", 0.3333, 0.1667, 0.5434], ["N", 0.5, 0.5, 0.5434], ["N", 0.6667, 0.8333, 0.5434], ["N", 0.5, 0.0, 0.5434], ["N", 0.6667, 0.3333, 0.5434], ["N", 0.8333, 0.6667, 0.5434], ["N", 0.8333, 0.1667, 0.5434], ["Ga", 0.0, 0.5, 0.5006], ["Ga", 0.1667, 0.8333, 0.5006], ["Ga", 0.0, 0.0, 0.5006], ["Ga", 0.1667, 0.3333, 0.5006], ["Ga", 0.3333, 0.6667, 0.5006], ["Ga", 0.3333, 0.1667, 0.5006], ["Ga", 0.5, 0.5, 0.5006], ["Ga", 0.6667, 0.8333, 0.5006], ["Ga", 0.5, 0.0, 0.5006], ["Ga", 0.6667, 0.3333, 0.5006], ["Ga", 0.8333, 0.6667, 0.5006], ["Ga", 0.8333, 0.1667, 0.5006], ["N", 0.1667, 0.6667, 0.4866], ["N", 0.3333, 1.0, 0.4866], ["N", 0.1667, 0.1667, 0.4866], ["N", 0.3333, 0.5, 0.4866], ["N", 0.5, 0.8333, 0.4866], ["N", 0.5, 0.3333, 0.4866], ["N", 0.6667, 0.6667, 0.4866], ["N", 0.8333, 1.0, 0.4866], ["N", 0.6667, 0.1667, 0.4866], ["N", 0.8333, 0.5, 0.4866], ["N", 0.0, 0.8333, 0.4866], ["N", 1.0, 0.3333, 0.4866], ["Ga", 0.1667, 0.6667, 0.4437], ["Ga", 0.3333, 1.0, 0.4437], ["Ga", 0.1667, 0.1667, 0.4437], ["Ga", 0.3333, 0.5, 0.4437], ["Ga", 0.5, 0.8333, 0.4437], ["Ga", 0.5, 0.3333, 0.4437], ["Ga", 0.6667, 0.6667, 0.4437], ["Ga", 0.8333, 1.0, 0.4437], ["Ga", 0.6667, 0.1667, 0.4437], ["Ga", 0.8333, 0.5, 0.4437], ["Ga", 0.0, 0.8333, 0.4437], ["Ga", 1.0, 0.3333, 0.4437], ["N", 0.0, 0.5, 0.4297], ["N", 0.1667, 0.8333, 0.4297], ["N", 0.0, 0.0, 0.4297], ["N", 0.1667, 0.3333, 0.4297], ["N", 0.3333, 0.6667, 0.4297], ["N", 0.3333, 0.1667, 0.4297], ["N", 0.5, 0.5, 0.4297], ["N", 0.6667, 0.8333, 0.4297], ["N", 0.5, 0.0, 0.4297], ["N", 0.6667, 0.3333, 0.4297], ["N", 0.8333, 0.6667, 0.4297], ["N", 0.8333, 0.1667, 0.4297], ["Ga", 0.0, 0.5, 0.3869], ["Ga", 0.1667, 0.8333, 0.3869], ["Ga", 0.0, 0.0, 0.3869], ["Ga", 0.1667, 0.3333, 0.3869], ["Ga", 0.3333, 0.6667, 0.3869], ["Ga", 0.3333, 0.1667, 0.3869], ["Ga", 0.5, 0.5, 0.3869], ["Ga", 0.6667, 0.8333, 0.3869], ["Ga", 0.5, 0.0, 0.3869], ["Ga", 0.6667, 0.3333, 0.3869], ["Ga", 0.8333, 0.6667, 0.3869], ["Ga", 0.8333, 0.1667, 0.3869], ["N", 0.1667, 0.6667, 0.3728], ["N", 0.3333, 1.0, 0.3728], ["N", 0.1667, 0.1667, 0.3728], ["N", 0.3333, 0.5, 0.3728], ["N", 0.5, 0.8333, 0.3728], ["N", 0.5, 0.3333, 0.3728], ["N", 0.6667, 0.6667, 0.3728], ["N", 0.8333, 1.0, 0.3728], ["N", 0.6667, 0.1667, 0.3728], ["N", 0.8333, 0.5, 0.3728], ["N", 0.0, 0.8333, 0.3728], ["N", 1.0, 0.3333, 0.3728], ["H", 0.3333, 1.0, 0.3505], ["H", 0.1667, 0.1667, 0.3505], ["H", 0.3333, 0.5, 0.3505], ["H", 0.5, 0.8333, 0.3505], ["H", 0.6667, 0.6667, 0.3505], ["H", 0.6667, 0.1667, 0.3505], ["H", 0.8333, 0.5, 0.3505], ["H", 0.0, 0.8333, 0.3505], ["H", 1.0, 0.3333, 0.3505], ["Ga", 0.0033, 0.5021, 0.0016], ["Ga", 0.1659, 0.8328, 0.0014], ["Ga", 0.9988, 0.0012, 0.0006], ["Ga", 0.1651, 0.3336, 0.0011], ["Ga", 0.3324, 0.6679, 0.9988], ["Ga", 0.3274, 0.1669, 0.0019], ["Ga", 0.499, 0.5014, 0.999], ["Ga", 0.6646, 0.8345, 0.0001], ["Ga", 0.4972, 0.0023, 0.0006], ["Ga", 0.6645, 0.3351, 0.0012], ["Ga", 0.8318, 0.6686, 1.0], ["Ga", 0.8364, 0.1759, 0.9969], ["N", 0.1703, 0.6699, 0.0152], ["N", 0.3299, 0.001, 0.0147], ["N", 0.1632, 0.1672, 0.0152], ["N", 0.3333, 0.5015, 0.0133], ["N", 0.4978, 0.836, 0.0137], ["N", 0.4962, 0.3349, 0.0147], ["N", 0.666, 0.6673, 0.0141], ["N", 0.8316, 0.0039, 0.0123], ["N", 0.6664, 0.1684, 0.0135], ["N", 0.8331, 0.5019, 0.0134], ["N", 0.9974, 0.8332, 0.0142], ["N", 0.0012, 0.3349, 0.0154], ["Ga", 0.1679, 0.667, 0.0572], ["Ga", 0.333, 0.9999, 0.0572], ["Ga", 0.1662, 0.1668, 0.0574], ["Ga", 0.3335, 0.5004, 0.0564], ["Ga", 0.4993, 0.8334, 0.0565], ["Ga", 0.4995, 0.334, 0.0571], ["Ga", 0.6665, 0.6665, 0.0567], ["Ga", 0.833, 0.0012, 0.0559], ["Ga", 0.6674, 0.1668, 0.0564], ["Ga", 0.8336, 0.5005, 0.0567], ["Ga", 0.9996, 0.8332, 0.0569], ["Ga", 0.9998, 0.3328, 0.0571], ["N", 0.0, 0.5, 0.0709], ["N", 0.1667, 0.8333, 0.0709], ["N", 0.0, 0.0, 0.0709], ["N", 0.1667, 0.3333, 0.0709], ["N", 0.3333, 0.6667, 0.0709], ["N", 0.3333, 0.1667, 0.0709], ["N", 0.5, 0.5, 0.0709], ["N", 0.6667, 0.8333, 0.0709], ["N", 0.5, 0.0, 0.0709], ["N", 0.6667, 0.3333, 0.0709], ["N", 0.8333, 0.6667, 0.0709], ["N", 0.8333, 0.1667, 0.0709], ["Ga", 0.0, 0.5, 0.1137], ["Ga", 0.1667, 0.8333, 0.1137], ["Ga", 0.0, 0.0, 0.1137], ["Ga", 0.1667, 0.3333, 0.1137], ["Ga", 0.3333, 0.6667, 0.1137], ["Ga", 0.3333, 0.1667, 0.1137], ["Ga", 0.5, 0.5, 0.1137], ["Ga", 0.6667, 0.8333, 0.1137], ["Ga", 0.5, 0.0, 0.1137], ["Ga", 0.6667, 0.3333, 0.1137], ["Ga", 0.8333, 0.6667, 0.1137], ["Ga", 0.8333, 0.1667, 0.1137], ["N", 0.1667, 0.6667, 0.1277], ["N", 0.3333, 1.0, 0.1277], ["N", 0.1667, 0.1667, 0.1277], ["N", 0.3333, 0.5, 0.1277], ["N", 0.5, 0.8333, 0.1277], ["N", 0.5, 0.3333, 0.1277], ["N", 0.6667, 0.6667, 0.1277], ["N", 0.8333, 1.0, 0.1277], ["N", 0.6667, 0.1667, 0.1277], ["N", 0.8333, 0.5, 0.1277], ["N", 0.0, 0.8333, 0.1277], ["N", 1.0, 0.3333, 0.1277], ["Ga", 0.1667, 0.6667, 0.1706], ["Ga", 0.3333, 1.0, 0.1706], ["Ga", 0.1667, 0.1667, 0.1706], ["Ga", 0.3333, 0.5, 0.1706], ["Ga", 0.5, 0.8333, 0.1706], ["Ga", 0.5, 0.3333, 0.1706], ["Ga", 0.6667, 0.6667, 0.1706], ["Ga", 0.8333, 1.0, 0.1706], ["Ga", 0.6667, 0.1667, 0.1706], ["Ga", 0.8333, 0.5, 0.1706], ["Ga", 0.0, 0.8333, 0.1706], ["Ga", 1.0, 0.3333, 0.1706], ["N", 0.0, 0.5, 0.1846], ["N", 0.1667, 0.8333, 0.1846], ["N", 0.0, 0.0, 0.1846], ["N", 0.1667, 0.3333, 0.1846], ["N", 0.3333, 0.6667, 0.1846], ["N", 0.3333, 0.1667, 0.1846], ["N", 0.5, 0.5, 0.1846], ["N", 0.6667, 0.8333, 0.1846], ["N", 0.5, 0.0, 0.1846], ["N", 0.6667, 0.3333, 0.1846], ["N", 0.8333, 0.6667, 0.1846], ["N", 0.8333, 0.1667, 0.1846], ["Ga", 0.0, 0.5, 0.2275], ["Ga", 0.1667, 0.8333, 0.2275], ["Ga", 0.0, 0.0, 0.2275], ["Ga", 0.1667, 0.3333, 0.2275], ["Ga", 0.3333, 0.6667, 0.2275], ["Ga", 0.3333, 0.1667, 0.2275], ["Ga", 0.5, 0.5, 0.2275], ["Ga", 0.6667, 0.8333, 0.2275], ["Ga", 0.5, 0.0, 0.2275], ["Ga", 0.6667, 0.3333, 0.2275], ["Ga", 0.8333, 0.6667, 0.2275], ["Ga", 0.8333, 0.1667, 0.2275], ["N", 0.1667, 0.6667, 0.2415], ["N", 0.3333, 1.0, 0.2415], ["N", 0.1667, 0.1667, 0.2415], ["N", 0.3333, 0.5, 0.2415], ["N", 0.5, 0.8333, 0.2415], ["N", 0.5, 0.3333, 0.2415], ["N", 0.6667, 0.6667, 0.2415], ["N", 0.8333, 1.0, 0.2415], ["N", 0.6667, 0.1667, 0.2415], ["N", 0.8333, 0.5, 0.2415], ["N", 0.0, 0.8333, 0.2415], ["N", 1.0, 0.3333, 0.2415], ["H", 0.3333, 1.0, 0.2638], ["H", 0.1667, 0.1667, 0.2638], ["H", 0.3333, 0.5, 0.2638], ["H", 0.5, 0.8333, 0.2638], ["H", 0.6667, 0.6667, 0.2638], ["H", 0.6667, 0.1667, 0.2638], ["H", 0.8333, 0.5, 0.2638], ["H", 0.0, 0.8333, 0.2638], ["H", 1.0, 0.3333, 0.2638], ["O", 0.0185, 0.6827, 0.9167], ["O", 0.2934, 0.7941, 0.9148], ["O", 0.4771, 0.7929, 0.741], ["Ti", 0.7608, 0.202, 0.7305], ["Al", 0.2165, 0.5276, 0.8859], ["Ti", 0.2016, 0.5997, 0.8212], ["O", 0.9159, 0.9412, 0.8097], ["O", 0.6344, 0.2588, 0.7324], ["Ti", 0.5591, 0.6662, 0.7269], ["O", 0.3238, 0.1242, 0.6525], ["O", 0.8135, 0.0305, 0.8627], ["O", 0.0158, 0.1937, 0.9141], ["Al", 0.6389, 0.892, 0.8731], ["Al", 0.4868, 0.0854, 0.8516], ["O", 0.7042, 0.4359, 0.9088], ["O", 0.3177, 0.6548, 0.6548], ["O", 0.7967, 0.6581, 0.6538], ["Ti", 0.5137, 0.3577, 0.7422], ["O", 0.0854, 0.6337, 0.7467], ["O", 0.1475, 0.8015, 0.9613], ["O", 0.3176, 0.1696, 0.9605], ["O", 0.8485, 0.2823, 0.8882], ["O", 0.5728, 0.0754, 0.6537], ["O", 0.2923, 0.5024, 0.819], ["Ti", 0.6354, 0.9304, 0.7687], ["O", 0.6788, 0.8949, 0.654], ["O", 0.6236, 0.3417, 0.9613], ["Al", 0.021, 0.3525, 0.9434], ["Al", 0.5749, 0.1821, 0.7881], ["Al", 0.6373, 0.5243, 0.6721], ["O", 0.4877, 0.5114, 0.6528], ["O", 0.9723, 0.9587, 0.6583], ["O", 0.0239, 0.502, 0.6529], ["Ti", 0.674, 0.5323, 0.9359], ["O", 0.0443, 0.5109, 0.9631], ["O", 0.9156, 0.3518, 0.7465], ["Ti", 0.2703, 0.3511, 0.839], ["Ti", 0.8977, 0.9266, 0.7515], ["Al", 0.0233, 0.3456, 0.6732], ["O", 0.5485, 0.1469, 0.9103], ["O", 0.8316, 0.6727, 0.9576], ["O", 0.6258, 0.627, 0.9104], ["Ti", 0.9275, 0.3162, 0.7903], ["Ti", 0.3157, 0.9273, 0.7895], ["Al", 0.0876, 0.4836, 0.736], ["O", 0.1124, 0.4895, 0.9163], ["O", 0.2935, 0.767, 0.8008], ["O", 0.163, 0.0293, 0.7014], ["O", 0.5104, 0.2871, 0.7772], ["O", 0.5131, 0.5206, 0.9581], ["O", 0.1231, 0.5022, 0.6985], ["O", 0.4084, 0.5656, 0.705], ["O", 0.2041, 0.6329, 0.8587], ["Ti", 0.2677, 0.9888, 0.6788], ["Ti", 0.2084, 0.2784, 0.7628], ["O", 0.8011, 0.0811, 0.757], ["O", 0.7067, 0.8122, 0.7565], ["Ti", 0.4527, 0.9352, 0.9056], ["O", 0.7788, 0.2602, 0.6911], ["O", 0.0123, 0.2129, 0.6983], ["O", 0.1738, 0.9484, 0.8041], ["O", 0.7505, 0.2617, 0.7945], ["Ti", 0.0119, 0.8061, 0.9375], ["Ti", 0.2062, 0.0681, 0.8823], ["O", 0.6484, 0.3679, 0.6537], ["Al", 0.693, 0.2943, 0.8892], ["Ti", 0.1437, 0.1547, 0.9381], ["Ti", 0.7084, 0.0518, 0.6714], ["Al", 0.8693, 0.7884, 0.6834], ["O", 0.3391, 0.6631, 0.9577], ["O", 0.6089, 0.7402, 0.8577], ["O", 0.6303, 0.8012, 0.961], ["O", 0.5224, 0.0245, 0.7649], ["O", 0.1581, 0.4088, 0.7602], ["O", 0.5244, 0.9584, 0.8659], ["Ti", 0.4974, 0.6807, 0.9377], ["Ti", 0.9544, 0.2136, 0.8788], ["O", 0.3848, 0.5841, 0.8993], ["O", 0.2759, 0.9185, 0.7494], ["O", 0.0236, 0.4832, 0.8074], ["O", 0.8788, 0.1904, 0.6509], ["O", 0.5707, 0.8635, 0.9107], ["Al", 0.0327, 0.0712, 0.6908], ["O", 0.0287, 0.9979, 0.9606], ["O", 0.9509, 0.1992, 0.8159], ["O", 0.6882, 0.6753, 0.6983], ["O", 0.3327, 0.0184, 0.8735], ["O", 0.5704, 0.3916, 0.7003], ["O", 0.3265, 0.2825, 0.7359], ["O", 0.1515, 0.1294, 0.8487], ["O", 0.2507, 0.2577, 0.8011], ["Al", 0.1678, 0.6569, 0.6731], ["O", 0.9874, 0.737, 0.6985], ["O", 0.2662, 0.8042, 0.702], ["O", 0.1849, 0.8173, 0.6531], ["O", 0.1481, 0.3055, 0.9601], ["O", 0.5532, 0.5338, 0.7505], ["Al", 0.5203, 0.5888, 0.8773], ["O", 0.8937, 0.9298, 0.7111], ["Ti", 0.0886, 0.7807, 0.732], ["Ti", 0.4844, 0.1813, 0.945], ["Al", 0.8251, 0.0216, 0.8233], ["O", 0.6598, 0.9437, 0.8071], ["O", 0.1864, 0.3687, 0.6548], ["Al", 0.1518, 0.6517, 0.937], ["O", 0.0739, 0.9581, 0.909], ["O", 0.2811, 0.2106, 0.9077], ["O", 0.4519, 0.0678, 0.8142], ["O", 0.4371, 0.0748, 0.7005], ["O", 0.43, 0.4278, 0.8576], ["O", 0.9711, 0.8184, 0.7549], ["O", 0.6331, 0.0122, 0.7099], ["Al", 0.3422, 0.5178, 0.6697], ["Ti", 0.6001, 0.2465, 0.6873], ["O", 0.6174, 0.2535, 0.8555], ["Ti", 0.1005, 0.0582, 0.8082], ["Ti", 0.4233, 0.9168, 0.7255], ["O", 0.1384, 0.36, 0.8662], ["O", 0.4783, 0.0313, 0.9607], ["O", 0.0633, 0.0964, 0.7655], ["O", 0.8616, 0.2284, 0.9592]]}, "structure_after_r2scan": {"lattice_angstrom": [[9.567, 5.524, 0.0], [-9.567, 5.524, 0.0], [0.0, 0.0, 45.672]], "sites_fractional": [["Ga", 0.0013, 0.5011, 0.6133], ["Ga", 0.1703, 0.8328, 0.6139], ["Ga", 0.9936, 0.9932, 0.6182], ["Ga", 0.1668, 0.3343, 0.6152], ["Ga", 0.3318, 0.668, 0.6144], ["Ga", 0.3336, 0.1641, 0.6136], ["Ga", 0.4982, 0.4998, 0.6129], ["Ga", 0.667, 0.836, 0.6144], ["Ga", 0.5092, 0.0098, 0.6147], ["Ga", 0.6669, 0.336, 0.6143], ["Ga", 0.8323, 0.6657, 0.6148], ["Ga", 0.8414, 0.1712, 0.6101], ["N", 0.1677, 0.6673, 0.5993], ["N", 0.3382, 0.9996, 0.5999], ["N", 0.1625, 0.1628, 0.6027], ["N", 0.3327, 0.5011, 0.6001], ["N", 0.4995, 0.8367, 0.6013], ["N", 0.4981, 0.3327, 0.5999], ["N", 0.6659, 0.6686, 0.6005], ["N", 0.8354, 0.998, 0.5996], ["N", 0.6728, 0.1739, 0.5992], ["N", 0.8337, 0.5013, 0.6003], ["N", 0.001, 0.833, 0.6017], ["N", 0.0069, 0.3386, 0.5986], ["Ga", 0.167, 0.6668, 0.5572], ["Ga", 0.3342, 0.9995, 0.5575], ["Ga", 0.165, 0.1656, 0.5587], ["Ga", 0.3327, 0.5, 0.5576], ["Ga", 0.4998, 0.8339, 0.558], ["Ga", 0.4997, 0.3331, 0.5573], ["Ga", 0.6668, 0.6673, 0.5577], ["Ga", 0.8342, 0.9989, 0.5574], ["Ga", 0.667, 0.1678, 0.5569], ["Ga", 0.8334, 0.5002, 0.5576], ["Ga", 0.0001, 0.8337, 0.5584], ["Ga", 0.0019, 0.3349, 0.5567], ["N", 0.0, 0.5, 0.5434], ["N", 0.1667, 0.8333, 0.5434], ["N", 0.0, 0.0, 0.5434], ["N", 0.1667, 0.3333, 0.5434], ["N", 0.3333, 0.6667, 0.5434], ["N", 0.3333, 0.1667, 0.5434], ["N", 0.5, 0.5, 0.5434], ["N", 0.6667, 0.8333, 0.5434], ["N", 0.5, 0.0, 0.5434], ["N", 0.6667, 0.3333, 0.5434], ["N", 0.8333, 0.6667, 0.5434], ["N", 0.8333, 0.1667, 0.5434], ["Ga", 0.0, 0.5, 0.5006], ["Ga", 0.1667, 0.8333, 0.5006], ["Ga", 0.0, 0.0, 0.5006], ["Ga", 0.1667, 0.3333, 0.5006], ["Ga", 0.3333, 0.6667, 0.5006], ["Ga", 0.3333, 0.1667, 0.5006], ["Ga", 0.5, 0.5, 0.5006], ["Ga", 0.6667, 0.8333, 0.5006], ["Ga", 0.5, 0.0, 0.5006], ["Ga", 0.6667, 0.3333, 0.5006], ["Ga", 0.8333, 0.6667, 0.5006], ["Ga", 0.8333, 0.1667, 0.5006], ["N", 0.1667, 0.6667, 0.4866], ["N", 0.3333, 1.0, 0.4866], ["N", 0.1667, 0.1667, 0.4866], ["N", 0.3333, 0.5, 0.4866], ["N", 0.5, 0.8333, 0.4866], ["N", 0.5, 0.3333, 0.4866], ["N", 0.6667, 0.6667, 0.4866], ["N", 0.8333, 1.0, 0.4866], ["N", 0.6667, 0.1667, 0.4866], ["N", 0.8333, 0.5, 0.4866], ["N", 0.0, 0.8333, 0.4866], ["N", 1.0, 0.3333, 0.4866], ["Ga", 0.1667, 0.6667, 0.4437], ["Ga", 0.3333, 1.0, 0.4437], ["Ga", 0.1667, 0.1667, 0.4437], ["Ga", 0.3333, 0.5, 0.4437], ["Ga", 0.5, 0.8333, 0.4437], ["Ga", 0.5, 0.3333, 0.4437], ["Ga", 0.6667, 0.6667, 0.4437], ["Ga", 0.8333, 1.0, 0.4437], ["Ga", 0.6667, 0.1667, 0.4437], ["Ga", 0.8333, 0.5, 0.4437], ["Ga", 0.0, 0.8333, 0.4437], ["Ga", 1.0, 0.3333, 0.4437], ["N", 0.0, 0.5, 0.4297], ["N", 0.1667, 0.8333, 0.4297], ["N", 0.0, 0.0, 0.4297], ["N", 0.1667, 0.3333, 0.4297], ["N", 0.3333, 0.6667, 0.4297], ["N", 0.3333, 0.1667, 0.4297], ["N", 0.5, 0.5, 0.4297], ["N", 0.6667, 0.8333, 0.4297], ["N", 0.5, 0.0, 0.4297], ["N", 0.6667, 0.3333, 0.4297], ["N", 0.8333, 0.6667, 0.4297], ["N", 0.8333, 0.1667, 0.4297], ["Ga", 0.0, 0.5, 0.3869], ["Ga", 0.1667, 0.8333, 0.3869], ["Ga", 0.0, 0.0, 0.3869], ["Ga", 0.1667, 0.3333, 0.3869], ["Ga", 0.3333, 0.6667, 0.3869], ["Ga", 0.3333, 0.1667, 0.3869], ["Ga", 0.5, 0.5, 0.3869], ["Ga", 0.6667, 0.8333, 0.3869], ["Ga", 0.5, 0.0, 0.3869], ["Ga", 0.6667, 0.3333, 0.3869], ["Ga", 0.8333, 0.6667, 0.3869], ["Ga", 0.8333, 0.1667, 0.3869], ["N", 0.1667, 0.6667, 0.3728], ["N", 0.3333, 1.0, 0.3728], ["N", 0.1667, 0.1667, 0.3728], ["N", 0.3333, 0.5, 0.3728], ["N", 0.5, 0.8333, 0.3728], ["N", 0.5, 0.3333, 0.3728], ["N", 0.6667, 0.6667, 0.3728], ["N", 0.8333, 1.0, 0.3728], ["N", 0.6667, 0.1667, 0.3728], ["N", 0.8333, 0.5, 0.3728], ["N", 0.0, 0.8333, 0.3728], ["N", 1.0, 0.3333, 0.3728], ["H", 0.3333, 1.0, 0.3505], ["H", 0.1667, 0.1667, 0.3505], ["H", 0.3333, 0.5, 0.3505], ["H", 0.5, 0.8333, 0.3505], ["H", 0.6667, 0.6667, 0.3505], ["H", 0.6667, 0.1667, 0.3505], ["H", 0.8333, 0.5, 0.3505], ["H", 0.0, 0.8333, 0.3505], ["H", 1.0, 0.3333, 0.3505], ["Ga", 0.0038, 0.5003, 0.0023], ["Ga", 0.1657, 0.8303, 0.0012], ["Ga", 0.9993, 0.9979, 0.0001], ["Ga", 0.1648, 0.3298, 0.0007], ["Ga", 0.3321, 0.665, 0.9984], ["Ga", 0.3286, 0.1649, 0.0014], ["Ga", 0.499, 0.4987, 0.999], ["Ga", 0.6636, 0.8315, 0.9995], ["Ga", 0.4974, 0.0008, 0.0019], ["Ga", 0.6638, 0.3323, 0.0017], ["Ga", 0.8312, 0.6657, 0.9998], ["Ga", 0.8355, 0.173, 0.9971], ["N", 0.171, 0.6682, 0.0153], ["N", 0.3287, 0.9987, 0.015], ["N", 0.1634, 0.1641, 0.0149], ["N", 0.3328, 0.4987, 0.0129], ["N", 0.4975, 0.833, 0.0136], ["N", 0.496, 0.3329, 0.0148], ["N", 0.6658, 0.6653, 0.0139], ["N", 0.8318, 0.0008, 0.0119], ["N", 0.6676, 0.1673, 0.014], ["N", 0.8331, 0.4998, 0.0135], ["N", 0.9972, 0.8302, 0.014], ["N", 0.0013, 0.3319, 0.0153], ["Ga", 0.1682, 0.6672, 0.0572], ["Ga", 0.3325, 0.9998, 0.0573], ["Ga", 0.1662, 0.1665, 0.0572], ["Ga", 0.3333, 0.5, 0.0562], ["Ga", 0.4992, 0.8327, 0.0565], ["Ga", 0.4991, 0.3337, 0.0571], ["Ga", 0.6665, 0.6664, 0.0566], ["Ga", 0.8331, 0.0008, 0.0557], ["Ga", 0.6678, 0.1669, 0.0567], ["Ga", 0.8335, 0.5004, 0.0568], ["Ga", 0.9995, 0.8329, 0.0568], ["Ga", 1.0, 0.3324, 0.0571], ["N", 0.0, 0.5, 0.0709], ["N", 0.1667, 0.8333, 0.0709], ["N", 0.0, 0.0, 0.0709], ["N", 0.1667, 0.3333, 0.0709], ["N", 0.3333, 0.6667, 0.0709], ["N", 0.3333, 0.1667, 0.0709], ["N", 0.5, 0.5, 0.0709], ["N", 0.6667, 0.8333, 0.0709], ["N", 0.5, 0.0, 0.0709], ["N", 0.6667, 0.3333, 0.0709], ["N", 0.8333, 0.6667, 0.0709], ["N", 0.8333, 0.1667, 0.0709], ["Ga", 0.0, 0.5, 0.1137], ["Ga", 0.1667, 0.8333, 0.1137], ["Ga", 0.0, 0.0, 0.1137], ["Ga", 0.1667, 0.3333, 0.1137], ["Ga", 0.3333, 0.6667, 0.1137], ["Ga", 0.3333, 0.1667, 0.1137], ["Ga", 0.5, 0.5, 0.1137], ["Ga", 0.6667, 0.8333, 0.1137], ["Ga", 0.5, 0.0, 0.1137], ["Ga", 0.6667, 0.3333, 0.1137], ["Ga", 0.8333, 0.6667, 0.1137], ["Ga", 0.8333, 0.1667, 0.1137], ["N", 0.1667, 0.6667, 0.1277], ["N", 0.3333, 1.0, 0.1277], ["N", 0.1667, 0.1667, 0.1277], ["N", 0.3333, 0.5, 0.1277], ["N", 0.5, 0.8333, 0.1277], ["N", 0.5, 0.3333, 0.1277], ["N", 0.6667, 0.6667, 0.1277], ["N", 0.8333, 1.0, 0.1277], ["N", 0.6667, 0.1667, 0.1277], ["N", 0.8333, 0.5, 0.1277], ["N", 0.0, 0.8333, 0.1277], ["N", 1.0, 0.3333, 0.1277], ["Ga", 0.1667, 0.6667, 0.1706], ["Ga", 0.3333, 1.0, 0.1706], ["Ga", 0.1667, 0.1667, 0.1706], ["Ga", 0.3333, 0.5, 0.1706], ["Ga", 0.5, 0.8333, 0.1706], ["Ga", 0.5, 0.3333, 0.1706], ["Ga", 0.6667, 0.6667, 0.1706], ["Ga", 0.8333, 1.0, 0.1706], ["Ga", 0.6667, 0.1667, 0.1706], ["Ga", 0.8333, 0.5, 0.1706], ["Ga", 0.0, 0.8333, 0.1706], ["Ga", 1.0, 0.3333, 0.1706], ["N", 0.0, 0.5, 0.1846], ["N", 0.1667, 0.8333, 0.1846], ["N", 0.0, 0.0, 0.1846], ["N", 0.1667, 0.3333, 0.1846], ["N", 0.3333, 0.6667, 0.1846], ["N", 0.3333, 0.1667, 0.1846], ["N", 0.5, 0.5, 0.1846], ["N", 0.6667, 0.8333, 0.1846], ["N", 0.5, 0.0, 0.1846], ["N", 0.6667, 0.3333, 0.1846], ["N", 0.8333, 0.6667, 0.1846], ["N", 0.8333, 0.1667, 0.1846], ["Ga", 0.0, 0.5, 0.2275], ["Ga", 0.1667, 0.8333, 0.2275], ["Ga", 0.0, 0.0, 0.2275], ["Ga", 0.1667, 0.3333, 0.2275], ["Ga", 0.3333, 0.6667, 0.2275], ["Ga", 0.3333, 0.1667, 0.2275], ["Ga", 0.5, 0.5, 0.2275], ["Ga", 0.6667, 0.8333, 0.2275], ["Ga", 0.5, 0.0, 0.2275], ["Ga", 0.6667, 0.3333, 0.2275], ["Ga", 0.8333, 0.6667, 0.2275], ["Ga", 0.8333, 0.1667, 0.2275], ["N", 0.1667, 0.6667, 0.2415], ["N", 0.3333, 1.0, 0.2415], ["N", 0.1667, 0.1667, 0.2415], ["N", 0.3333, 0.5, 0.2415], ["N", 0.5, 0.8333, 0.2415], ["N", 0.5, 0.3333, 0.2415], ["N", 0.6667, 0.6667, 0.2415], ["N", 0.8333, 1.0, 0.2415], ["N", 0.6667, 0.1667, 0.2415], ["N", 0.8333, 0.5, 0.2415], ["N", 0.0, 0.8333, 0.2415], ["N", 1.0, 0.3333, 0.2415], ["H", 0.3333, 1.0, 0.2638], ["H", 0.1667, 0.1667, 0.2638], ["H", 0.3333, 0.5, 0.2638], ["H", 0.5, 0.8333, 0.2638], ["H", 0.6667, 0.6667, 0.2638], ["H", 0.6667, 0.1667, 0.2638], ["H", 0.8333, 0.5, 0.2638], ["H", 0.0, 0.8333, 0.2638], ["H", 1.0, 0.3333, 0.2638], ["O", 0.0143, 0.6611, 0.9178], ["O", 0.2908, 0.7854, 0.9144], ["O", 0.4843, 0.7898, 0.7383], ["Ti", 0.798, 0.1957, 0.7269], ["Al", 0.2095, 0.508, 0.8858], ["Ti", 0.2015, 0.5879, 0.8216], ["O", 0.912, 0.9259, 0.8048], ["O", 0.6638, 0.2416, 0.7325], ["Ti", 0.5555, 0.6559, 0.7263], ["O", 0.3325, 0.1217, 0.6524], ["O", 0.8097, 0.0097, 0.861], ["O", 0.0123, 0.1628, 0.9125], ["Al", 0.633, 0.8736, 0.8707], ["Al", 0.4886, 0.0763, 0.8496], ["O", 0.6912, 0.4137, 0.9095], ["O", 0.3139, 0.645, 0.6552], ["O", 0.7964, 0.6496, 0.6545], ["Ti", 0.5331, 0.3595, 0.7427], ["O", 0.0942, 0.6198, 0.7483], ["O", 0.1474, 0.7932, 0.9613], ["O", 0.3202, 0.1659, 0.9603], ["O", 0.8447, 0.2604, 0.889], ["O", 0.5792, 0.0701, 0.6538], ["O", 0.2909, 0.4887, 0.82], ["Ti", 0.6368, 0.9174, 0.7675], ["O", 0.6735, 0.8771, 0.6539], ["O", 0.6226, 0.3361, 0.9619], ["Al", 0.0194, 0.3487, 0.9448], ["Al", 0.5834, 0.1703, 0.786], ["Al", 0.6373, 0.5131, 0.6724], ["O", 0.4835, 0.4983, 0.6538], ["O", 0.9643, 0.9515, 0.6591], ["O", 0.0211, 0.4991, 0.6529], ["Ti", 0.6699, 0.5205, 0.936], ["O", 0.0474, 0.5052, 0.9641], ["O", 0.9382, 0.3382, 0.75], ["Ti", 0.2669, 0.3348, 0.8391], ["Ti", 0.9014, 0.9074, 0.7543], ["Al", 0.0059, 0.3381, 0.6734], ["O", 0.5476, 0.1267, 0.9106], ["O", 0.8285, 0.6628, 0.9575], ["O", 0.6227, 0.6155, 0.9101], ["Ti", 0.9258, 0.2975, 0.7919], ["Ti", 0.3173, 0.9168, 0.7891], ["Al", 0.1038, 0.4744, 0.7369], ["O", 0.1102, 0.4759, 0.9168], ["O", 0.2955, 0.7574, 0.8015], ["O", 0.1668, 0.039, 0.6997], ["O", 0.5459, 0.2982, 0.7774], ["O", 0.513, 0.5151, 0.958], ["O", 0.1179, 0.4919, 0.6987], ["O", 0.403, 0.5509, 0.7052], ["O", 0.1978, 0.616, 0.8592], ["Ti", 0.2707, 0.9897, 0.6791], ["Ti", 0.2258, 0.2675, 0.7622], ["O", 0.802, 0.0695, 0.7572], ["O", 0.7071, 0.7991, 0.7566], ["Ti", 0.4459, 0.9224, 0.9017], ["O", 0.8036, 0.2746, 0.6884], ["O", 0.9768, 0.1916, 0.6999], ["O", 0.1748, 0.9398, 0.8038], ["O", 0.7507, 0.2362, 0.7987], ["Ti", 0.01, 0.7897, 0.9369], ["Ti", 0.2029, 0.0487, 0.8815], ["O", 0.6466, 0.3582, 0.654], ["Al", 0.6898, 0.2757, 0.8899], ["Ti", 0.1426, 0.1448, 0.9377], ["Ti", 0.7153, 0.0399, 0.6696], ["Al", 0.8688, 0.7777, 0.6845], ["O", 0.3362, 0.6565, 0.9572], ["O", 0.601, 0.7191, 0.8566], ["O", 0.6264, 0.7959, 0.9604], ["O", 0.5162, 0.0077, 0.7647], ["O", 0.1968, 0.4097, 0.7564], ["O", 0.5231, 0.9443, 0.8627], ["Ti", 0.4971, 0.6748, 0.9367], ["Ti", 0.9495, 0.1911, 0.8783], ["O", 0.3788, 0.5669, 0.899], ["O", 0.2736, 0.9086, 0.7492], ["O", 0.0261, 0.4672, 0.8079], ["O", 0.8818, 0.1797, 0.6492], ["O", 0.5636, 0.8482, 0.9081], ["Al", 0.0209, 0.0608, 0.6919], ["O", 0.0312, 0.9888, 0.9602], ["O", 0.9604, 0.1801, 0.8158], ["O", 0.6861, 0.6641, 0.6989], ["O", 0.3355, 0.0041, 0.8726], ["O", 0.5957, 0.3885, 0.7022], ["O", 0.3452, 0.2603, 0.7371], ["O", 0.1449, 0.1101, 0.8484], ["O", 0.2575, 0.244, 0.8015], ["Al", 0.1657, 0.6509, 0.6733], ["O", 0.9905, 0.7277, 0.6992], ["O", 0.2655, 0.7961, 0.7026], ["O", 0.1876, 0.8166, 0.6539], ["O", 0.144, 0.2952, 0.9596], ["O", 0.5478, 0.5251, 0.7512], ["Al", 0.5146, 0.5711, 0.8772], ["O", 0.8981, 0.9153, 0.7131], ["Ti", 0.0909, 0.7622, 0.7326], ["Ti", 0.4862, 0.1755, 0.9447], ["Al", 0.8242, 0.0044, 0.8217], ["O", 0.6578, 0.9291, 0.8062], ["O", 0.1755, 0.356, 0.6563], ["Al", 0.1578, 0.6431, 0.9377], ["O", 0.0719, 0.9335, 0.9073], ["O", 0.2783, 0.1902, 0.907], ["O", 0.4528, 0.0642, 0.8124], ["O", 0.4436, 0.0697, 0.7012], ["O", 0.424, 0.4071, 0.8585], ["O", 0.9736, 0.7982, 0.7562], ["O", 0.6507, 0.0151, 0.7079], ["Al", 0.3355, 0.5056, 0.67], ["Ti", 0.6184, 0.2397, 0.6876], ["O", 0.6173, 0.2415, 0.8561], ["Ti", 0.1006, 0.0484, 0.8073], ["Ti", 0.4246, 0.9144, 0.7251], ["O", 0.1329, 0.3407, 0.8666], ["O", 0.4817, 0.0348, 0.9629], ["O", 0.0725, 0.088, 0.7642], ["O", 0.8599, 0.2204, 0.9589]]}, "definitions": "The barrier for holes is the channel's valence edge less the insulator's, and that for electrons is the insulator's conduction edge less the channel's. By our own rule, the glass's valence edge passes over one filled level for every 20 anions, which in oxides usually puts it 0.2 to 0.7 eV under the highest, and with nitrogen can put it further. Its conduction edge passes over up to as many empty levels that are spread over fewer than ten atoms.", "run_times": ["r²SCAN and HSE06 on the channel's crystal (4 atoms): 11 s on 16 vCPUs (Intel Xeon).", "melt, quench and vibrations of the glass with PET-MAD, 6 runs (112 atoms): 2,667 to 2,996 s each on 4 vCPUs (AMD EPYC).", "r²SCAN relaxation of the glass in the DFT code, 6 runs (112 atoms): 187 to 575 s each on 16 vCPUs (AMD EPYC, Intel Xeon).", "levels of the glass in the DFT code, once with HSE06 and twice with dielectric-dependent PBE0, 6 runs (112 atoms): 313 to 1,207 s each on 16 vCPUs (AMD EPYC, Intel Xeon).", "melt and quench of the insulator on the channel with PET-MAD, 10 runs (289 atoms): 1,029 to 2,101 s each on 16 vCPUs (AMD EPYC, Intel Xeon).", "r²SCAN relaxation of the stack in the DFT code, 10 runs (379 atoms): 300 to 1,077 s each on 16 vCPUs (AMD EPYC, Intel Xeon)."]}